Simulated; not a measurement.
{"formula": "Pb2MgWO6", "space_group": "Pnma", "property": "dielectric response", "method": {"name": "r²SCAN perturbation theory, at 0 K", "program": "dft", "known_error": "In our tests of r²SCAN on salts of Pb or Bi, without spin–orbit coupling, the static permittivity was typically 17% from the measured one and up to 68% (12 crystals), and no electronic permittivity under 10 was compared with a measurement."}, "notes": ["The indices and the reflectance, at normal incidence, hold well below the gap and above the vibrations, and the polarisability is by Clausius and Mossotti's relation. A single permittivity is a mean over directions, and the single index and the reflectance follow from the mean electronic permittivity. The principal indices are listed lowest first, and the birefringence is their spread.", "Tensors have x along a and y in the plane of a and b, and a Born tensor is that of the atom at its site's listed position, with a row for each direction of the field. An element's sites are numbered in the structure's order.", "The listed frequencies are harmonic, at Γ and transverse, with each degenerate set given once. Stability away from Γ wasn't calculated.", "The remaining notes are on the crystal's structure and ground state.", "The gap in r²SCAN is typically 20 to 30% too narrow, by our tests."], "values": {"static_permittivity": 66.5, "electronic_permittivity": 5.41, "ionic_permittivity": 61.1, "refractive_index": 2.33, "principal_refractive_indices": [2.278, 2.325, 2.372], "birefringence": 0.094, "reflectance_below_the_gap": 0.159, "electronic_polarisability_Å3_per_formula_unit": 18.5, "static_permittivity_tensor": [[30.1, 0, 0], [0, 124, 0], [0, 0, 45.1]], "electronic_permittivity_tensor": [[5.19, 0, 0], [0, 5.63, 0], [0, 0, 5.41]], "born_charges_e": [{"site": "Pb", "mean": 3.48, "tensor": [[3.18, 0, 0.15], [-0.32, 3.86, -0.49], [0.24, -0.37, 3.4]]}, {"site": "Mg", "mean": 2.88, "tensor": [[2.94, 0, -0.01], [0, 2.88, 0], [-0.13, 0, 2.81]]}, {"site": "W", "mean": 6.18, "tensor": [[5.9, 0, -1.06], [0, 6.31, 0], [-0.31, 0, 6.33]]}, {"site": "O1", "mean": -2.69, "tensor": [[-3.22, 0, 1.01], [0, -2.13, 0], [0.84, 0, -2.71]]}, {"site": "O2", "mean": -2.37, "tensor": [[-2.56, 0, -0.9], [0, -1.49, 0], [-1.11, 0, -3.07]]}, {"site": "O3", "mean": -2.72, "tensor": [[-2.11, 0, -0.22], [0, -3.09, 0], [-0.23, 0, -2.94]]}, {"site": "O4", "mean": -2.81, "tensor": [[-3.02, 0, 0.8], [0, -2.72, 0], [0.94, 0, -2.69]]}, {"site": "O5", "mean": -2.72, "tensor": [[-2.15, 0.31, 0.12], [0.51, -3.74, 0.33], [0.21, 0.25, -2.27]]}], "infrared_active_frequencies_cm-1": [46, 54, 57, 62, 76, 91, 92, 95, 110, 123, 132, 150, 152, 187, 230, 233, 238, 251, 261, 266, 272, 279, 287, 294, 295, 322, 323, 332, 345, 364, 380, 415, 421, 451, 477, 487, 542, 555, 612, 681, 687, 730, 754, 845, 859], "permittivity_that_each_adds": [23.8, 0.97, 2.25, 10.7, 1.11, 1.91, 0.98, 4.05, 1.32, 0.44, 0.56, 0.2, 0.81, 0.07, 0.56, 0.61, 3.93, 0.49, 0.76, 0.03, 0.01, 0.01, 2.22, 1.86, 0.0, 0.19, 0.04, 0.0, 0.17, 0.02, 0.11, 0.01, 0.0, 0.01, 0.0, 0.0, 0.03, 0.23, 0.31, 0.18, 0.0, 0.04, 0.02, 0.03, 0.02], "other_optical_frequencies_cm-1": [34, 42, 44, 47, 48, 49, 53, 58, 61, 67, 67, 69, 77, 79, 87, 95, 100, 108, 112, 114, 121, 126, 136, 141, 142, 157, 170, 175, 183, 229, 235, 247, 252, 255, 264, 267, 272, 281, 289, 293, 300, 306, 309, 312, 317, 347, 348, 355, 356, 372, 379, 384, 388, 396, 408, 448, 452, 463, 468, 483, 491, 521, 606, 610, 611, 623, 625, 634, 708, 717, 852, 853], "highest_polar_longitudinal_frequency_cm-1": 867}, "measured": ["Measured: static permittivity 140 (ceramic, 298 K, approximate value)."], "structure": {"cell": {"a": 11.493, "b": 7.916, "c": 5.738}, "sites": [["Pb", "8d", 0.1473, 0.0067, 0.2093], ["Mg", "4c", 0.3789, 0.25, 0.2462], ["W", "4c", 0.1135, 0.25, 0.7434], ["O", "4c", 0.0026, 0.25, 0.9845], ["O", "4c", 0.01, 0.25, 0.5055], ["O", "4c", 0.2358, 0.25, 0.0275], ["O", "4c", 0.2501, 0.25, 0.5406], ["O", "8d", 0.1341, 0.0102, 0.7732]], "relaxed_in": "r²SCAN", "starting_structure": "a measured one from the Crystallography Open Database"}, "ground_state": {"method": "r²SCAN", "program": "dft", "energy_above_hull_meV_per_atom": 0, "magnetic_order": "none"}, "notes_on_the_results": {"notes": ["Of the 61.1 that the ions add to the mean permittivity, 23.8 comes from the vibration at 46 cm⁻¹ (kinetic energy 82% Pb and 15% O) and 10.7 from that at 62 cm⁻¹ (57% Pb, 25% W and 18% O). The polar vibrations' mean frequency, weighted by what each adds and taken over inverse squares, is 61 cm⁻¹.", "The lowest optical vibration's kinetic energy is 89% Pb, and the highest one's 97% O.", "The structure's symmetry forbids piezoelectricity."]}, "run_times": {"this_property": ["r²SCAN DFPT Γ-point phonons, permittivity and Born charges with their ground state (40 atoms, 36 k-points, further k-points of its own for the field's response): 5.0 min on 16 vCPUs (Intel Xeon)."]}}